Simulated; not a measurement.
{"title": "Diffusion of Sb through AuAl₂, by Al vacancies", "series": ["Guests in AuAl₂, on the Al site", "Sb in intermetallic compounds, on a host atom's site"], "method": "Plane-wave PAW DFT in our DFT code, in a neutral periodic cell of the ideal crystal, of fixed size, at 0 K, with no zero-point energy or spin–orbit coupling. The learned potential PET-MAD-S 1.6 proposed starting structures, and gives none of the values. r²SCAN relaxed them with quicker settings: a 2×2×2 k-mesh, a smearing of 0.2 eV, coarser grids, larger cores for a host's late metals, and plane waves that fade out around 390 eV. r²SCAN's energies are single points at those structures, on a 6×6×6 mesh (interpolated from a coarser one) with that cutoff at 450 eV and a search for lower electronic and magnetic states, and are extrapolated from a smearing of 0.1 eV to none. PBEsol, RPBE and optB86b-vdW gave single points on the coarse mesh, with spin only where r²SCAN has moments and with those structures stretched to each one's own lattice, and take r²SCAN's correction for the mesh.", "search": "The potential found 11 forms and tried 59 paths between them. r²SCAN then made 18 relaxations, screened the saddles that could matter by single points, and made 7 climbing-image elastic bands, from bent starts. No saddle's vibrations were calculated. The search allows one vacancy, within 5.5 Å of the guest, and at most one host atom on a wrong site, so it leaves out clusters of vacancies. This is diffusion through the perfect lattice, while in a real film grain boundaries are often much faster.", "definitions": "The migration barrier is the highest saddle of the lowest path found on which the guest can travel without end, over the defect's lowest form. The pair has to travel as a whole, so the vacancy must also get round the guest, or leave it and come back. A binding energy is positive where the two attract. The activation energies are the highest saddle over the lone guest on its site, with and without the cost of making the vacancy, and hold at low temperature while few guests are paired. But where a vacancy costs less than the binding energy, most guests on these sites are paired in equilibrium, so the one with equilibrium vacancies counts from the pair, and equals the migration barrier. Clusters aren't allowed for. A guest that prefers another sort of site has to pay that difference too. A removed host atom goes to a reservoir at either of two limits. Each is where the host meets that pure element (face-centred cubic Au; face-centred cubic Al) or, if that comes first, where the other element's vacancies cost nothing. Each method has its own limits, which are named as in r²SCAN. These are outer bounds, which ignore antisites, the host's other compounds and any that the guest would form. A relaxation volume is by how much the defect would swell a free crystal, and directions are on the conventional cell's three axes.", "known_errors": "Against measurements, the main method's activation energies with equilibrium vacancies, taken at a pure element's chemical potential or midway between the two and not at these records' narrower limits, were 51% off on average (2.25 eV, and at worst 101% too high, for Mo in MoSi₂) for 10 cases in TiC, ZrC, NbC, NiAl, MoSi₂, TiSi₂, CoSi₂ and TiN, and 9 were too high. That misses our mark for the values. The other functionals erred alike. The cell's size and the search's limits explain a part. The rest, which wasn't tested, is probably that real samples are off stoichiometry, and diffuse by clusters of defects or along boundaries. So diffusion in a real film may be many decades faster. The barrier wasn't checked apart from the other terms. In tests, a final mesh 1.6 times as dense moved 9 barriers by 0.01 eV on average (0.4% of their size, and 0.03 eV at most), and 21 vacancies' formation energies by 0.03 eV on average (1.4% of their size, and 0.13 eV at most). Cells of twice the size moved 14 barriers by 0.09 eV on average (3.0% of their size, and 0.39 eV at most), and 12 vacancies' formation energies by 0.07 eV on average (2.3% of their size, and 0.29 eV at most). VASP in our DFT code's place moved 7 barriers by 0.01 eV on average (0.3% of their size, and 0.02 eV at most), and 4 vacancies' formation energies by 0.01 eV on average (0.3% of their size, and 0.02 eV at most). The search can miss a lower path or form. Of 53 routes that a test searched again, twice as hard and with other potentials, 4 ended with a saddle or a resting form over 0.1 eV lower, and 2 with one that much higher, by up to 23% of the barrier. Binding energies are less sure in proportion. The denser mesh moved 7 of them by 0.03 eV on average (9% of their size, and 0.06 eV at most), and the larger cells moved 10 by 0.04 eV (10%, and 0.14 eV at most).", "host": {"name": "AuAl₂", "structure": "fluorite", "space_group": "Fm-3m (225)", "r²SCAN lattice constants, Å": [6.012, 6.012, 6.012], "r²SCAN bulk modulus, GPa": 118, "supercell": "96 sites, at least 12.02 Å from their images", "formation energy, eV per atom": {"r²SCAN": -0.48, "PBEsol": -0.45, "RPBE": -0.42, "optB86b-vdW": -0.44}, "r²SCAN mean Bader charges, e": {"Au": -3.81, "Al": 1.9}, "r²SCAN chemical potentials, in eV from the pure elements'": {"Au-rich": {"Au": 0.0, "Al": -0.73}, "Al-rich": {"Au": -1.45, "Al": 0.0}}}, "values": {"migration barrier, eV": {"r²SCAN": 1.27, "PBEsol": 1.08, "RPBE": 0.97, "optB86b-vdW": 0.98}, "vacancy's formation energy, eV": {"against pure Al": {"r²SCAN": 1.9, "PBEsol": 1.92, "RPBE": 1.49, "optB86b-vdW": 1.74}, "Au-rich": {"r²SCAN": 1.18, "PBEsol": 1.24, "RPBE": 0.86, "optB86b-vdW": 1.08}, "Al-rich": {"r²SCAN": 1.9, "PBEsol": 1.92, "RPBE": 1.49, "optB86b-vdW": 1.74}}, "activation energy with equilibrium vacancies, eV": {"Au-rich": {"r²SCAN": 1.93, "PBEsol": 1.78, "RPBE": 1.28, "optB86b-vdW": 1.51}, "Al-rich": {"r²SCAN": 2.66, "PBEsol": 2.46, "RPBE": 1.9, "optB86b-vdW": 2.17}}, "binding energy of the lowest pair, eV": {"r²SCAN": 0.51, "PBEsol": 0.54, "RPBE": 0.55, "optB86b-vdW": 0.55}, "activation energy at a fixed concentration of vacancies, eV": {"r²SCAN": 0.76, "PBEsol": 0.54, "RPBE": 0.42, "optB86b-vdW": 0.43}, "r²SCAN binding energy of a pair 5.21 Å apart, partly with the quicker settings, eV": 0.03, "the path's highest hop that moves the guest": {"in which": "the guest moves 2.73 Å", "its top over the lowest pair, eV": {"r²SCAN": 1.27, "PBEsol": 1.08, "RPBE": 0.97, "optB86b-vdW": 0.98}}, "directions": "That barrier is for travel in all three dimensions.", "agreement": "r²SCAN, PBEsol, RPBE and optB86b-vdW put the migration barrier from 0.97 to 1.27 eV, a spread of 24% of r²SCAN's value."}, "rates": {"about": "Each is log₁₀ of a rate in s⁻¹, as ν exp(−E/kT) with that functional's energy. ν is 2.6 THz, the frequency in a sine-shaped well of the limiting hop's r²SCAN height, length and mass. That leaves out the entropy and the number of equivalent hops, which can add two or more decades, and an error of 0.1 eV is 0.75 decades at 400 °C.", "one pair's passages over the highest saddle": {"100 °C": {"r²SCAN": -4.7, "PBEsol": -2.2, "RPBE": -0.7, "optB86b-vdW": -0.9}, "400 °C": {"r²SCAN": 2.9, "PBEsol": 4.3, "RPBE": 5.2, "optB86b-vdW": 5.0}, "800 °C": {"r²SCAN": 6.5, "PBEsol": 7.4, "RPBE": 7.9, "optB86b-vdW": 7.8}}}, "the lowest form, in r²SCAN": {"form": "The guest is on a site of Al, 0.14 Å from its centre. Empty site: Al (2.9 Å from the guest).", "guest's nearest atoms' distances, Å": {"Au": [2.69, 2.69, 2.75, 2.75], "Al": [3.09, 3.09, 3.09, 3.09, 3.2]}, "guest's Bader charge, e": 0.18, "guest's Bader volume, Å³": 25.3, "guest's moment, μB": 0.0, "relaxation volume, Å³": 6.4, "atoms around the guest (x y z from it, Å)": "Au 1.62 -1.42 -1.62; Au -1.62 -1.42 1.62; Au -1.54 1.68 -1.54; Au 1.54 1.68 1.54; Al -3.08 0.13 0.01; Al 0.00 0.13 -3.08; Al 0.00 0.13 3.08; Al 3.08 0.13 0.00; Al 0.00 3.20 0.00"}, "the highest saddle, in r²SCAN": {"on a hop in which": "the guest moves 2.73 Å", "guest's nearest atoms' distances, Å": {"Au": [2.61, 2.61, 3.26, 3.26], "Al": [3.03, 3.03, 3.05, 3.05]}, "guest's Bader charge, e": 0.12, "guest's Bader volume, Å³": 26.8, "guest's moment, μB": 0.0, "relaxation volume, Å³": 8.9, "atoms around the guest (x y z from it, Å)": "Au 1.20 0.00 -2.32; Au -2.32 0.00 1.20; Al 2.58 -1.50 -0.53; Al 2.58 1.50 -0.53; Al -0.54 -1.50 2.59; Al -0.54 1.50 2.59; Au 1.01 -2.92 1.02; Au 1.01 2.92 1.02"}, "path": {"about": "Energies here are r²SCAN's with the quicker settings, over form A, which is the lowest with the final ones. These hops can be repeated without end, and each round advances the guest by 2.13 Å along [0 1 1] on average.", "forms": {"A": {"energy, eV": 0.0, "form": "The guest is on a site of Al, 0.14 Å from its centre. Empty site: Al (2.9 Å from the guest)."}, "B": {"energy, eV": 0.43, "form": "The guest is on a site of Al, 0.03 Å from its centre. Empty site: Al (4.2 Å from the guest)."}}, "hops": [{"from": "A", "to": "B", "in which": "an atom of Al moves 3.0 Å", "top, eV": 1.21}, {"from": "B", "to": "A", "in which": "an atom of Al moves 3.0 Å", "top, eV": 1.21}, {"from": "A", "to": "A", "in which": "the guest moves 2.73 Å", "top, eV": 1.3}]}, "run_times": ["r²SCAN relaxation of the perfect supercell, in our DFT code (96 atoms): 43 s on 16 vCPUs (AMD EPYC).", "r²SCAN single points at the full cutoff, on the fine mesh with a search for lower electronic states, and on the coarse mesh, in our DFT code, 6 runs (95 to 96 atoms): 23 to 27 s each on one H100.", "single points in PBEsol, RPBE, optB86b-vdW, in our DFT code, 4 runs (95 to 96 atoms): 11 to 16 s each on one H100.", "relaxations of a reference crystal or molecule in each functional, in our DFT code, 8 runs (1 to 6 atoms): 5 to 57 s each on 8 vCPUs (AMD EPYC, Intel Xeon).", "a search for forms and paths with the learned potential PET-MAD-S 1.6, which only proposes structures (95 atoms): 676 s on 8 vCPUs (AMD EPYC).", "a stretch of the search for the lowest path, which is many r²SCAN relaxations and elastic bands, in our DFT code (95 atoms): 128 s on one H100.", "a search for single sites' forms with the learned potential PET-MAD-S 1.6, which only proposes structures, 2 runs (95 to 96 atoms): 60 to 202 s each on 4 vCPUs (AMD EPYC, Intel Xeon).", "r²SCAN relaxations of one site, in our DFT code, 2 runs (95 to 96 atoms): 55 to 123 s each on 8 vCPUs (AMD EPYC, AMD EPYC 9755)."]}